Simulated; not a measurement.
{"formula": "Cr2Rh3Pt3", "space_group": "Pmmm", "property": "magnetic moments under pressure", "method": {"name": "r²SCAN, from cells of slightly less and more volume with the shape and atoms relaxed, at 0 K", "program": "dft", "known_error": "In our tests of r²SCAN on three strongly magnetic metals, the net moment's fall with pressure was within 12% of the measured one in two of them, but three times too small in YFe₂, and in 29 crystals whose d ln m/d ln V was 1 or more, another meta-GGA found no magnetic order in half, and typically differed by a factor of two in the rest."}, "notes": ["The values leave out spin–orbit coupling.", "The remaining notes are on the crystal's structure and ground state.", "r²SCAN puts the magnetic metals Cr, Fe and Co too low in energy beside many of their compounds, so one that has been made can seem unstable, most of all where that element is among its competing phases.", "r²SCAN can give a metal moments that are too large, or that the real one lacks, and can choose the wrong order."], "structure": {"cell": {"a": 3.841, "b": 3.852, "c": 7.68}, "sites": [["Cr", "2q", 0, 0, 0.246], ["Rh", "1b", 0.5, 0, 0], ["Rh", "1d", 0.5, 0, 0.5], ["Rh", "1e", 0, 0.5, 0], ["Pt", "1g", 0, 0.5, 0.5], ["Pt", "2t", 0.5, 0.5, 0.2472]], "relaxed_in": "r²SCAN", "starting_structure": "a calculated one from the Alexandria database"}, "values": {"log_moment_slope_with_log_volume": 1.05, "hydrostatic_bulk_modulus_GPa": 232}, "ground_state": {"method": "r²SCAN", "program": "dft", "energy_above_hull_meV_per_atom": 10, "magnetic_order": "antiferromagnetic"}, "notes_on_the_results": {"notes": ["With 2% less and more volume (steps of 0.02 in ln V), and the shape and atoms relaxed, in the same magnetic order, the pressure changes by +4.87 and −4.41 GPa, which is a bulk modulus of 232 GPa. Each 1% of volume changes a by 0.33%, b by 0.33% and c by 0.34%.", "The integral of the spin density's size, which is 0.91 μB per atom, changes by −2.18% when squeezed and by +2.01% when stretched, so d ln m/d ln V is 1.05."]}, "run_times": {"this_property": ["r²SCAN relaxation in a fixed cell, 6 runs (16 atoms, 392 k-points, spin-polarised): from 32 s (1 step) to 78 s (3 steps) on 16 vCPUs (AMD EPYC), summing to 5.7 min."]}}